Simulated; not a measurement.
{"formula": "MgHgTe2", "space_group": "I-42d", "property": "point defect", "of": {"defect": "La on Hg's site"}, "method": {"name": "DD-RSH-CAM supercell at one k-point, with the atoms held where r²SCAN+rVV10 left them after a search in PBEsol, and corrected for its size", "program": "VASP 6.6.1, with our DFT code for the band gap and the permittivities, and pydefect 0.10.1 for the correction", "known_error": "Seventeen donors' levels were 0.19 eV from measured ones on average, but the six deeper than 0.1 eV were 0.4 off and the worst 1.7."}, "notes": ["Charges from +1 to −1 were calculated, in a supercell of 48 atoms whose images lie 12.1 Å apart. There, at one mean-value k-point, away from Γ, VASP relaxed twelve defect structures with PBEsol, and then, with r²SCAN+rVV10, the best at each charge that the defect held. A relaxation stops, often at its first step in the second functional, once it is predicted to gain under 4 meV more in the first or 8 meV in the second, and that gain is counted. One that runs out of steps may have up to 50 meV left. The size correction (after Kumagai and Oba) uses a static permittivity of 12.3 to 13.8 by axis.", "Where La has a partly filled d or f shell, its levels are less sure, since its structures and spins come from semilocal functionals, and a hybrid too can misplace such a shell.", "This La has its usual valence at a charge of +1, so at −1 the last electrons may be trapped on the host's atoms beside it. Only the nearest neighbours are listed, so longer bonds may be left out.", "The remaining notes are on the crystal's structure and ground state.", "The gap in r²SCAN+rVV10 is typically 20 to 30% too narrow, by our tests.", "With spin–orbit coupling a gap in r²SCAN+rVV10 is usually too narrow, so it needn't be nearer the real one than the gap without."], "caution": "Some of these results are doubtful; see the notes after them.", "values": {"host_band_gap_eV": 2.02, "stable_charges": [1, -1], "further_charges_may_be_stable": true, "transition_levels": [{"charges": "+1/-1", "above_valence_band_eV": 1.94, "below_conduction_band_eV": 0.08}]}, "structure": {"cell": {"a": 6.464, "c": 13.029}, "sites": [["Mg", "4a", 0, 0, 0], ["Hg", "4b", 0, 0, 0.5], ["Te", "8d", 0.2431, 0.25, 0.125]], "relaxed_in": "r²SCAN+rVV10", "starting_structure": "a calculated one from the Alexandria database"}, "ground_state": {"method": "r²SCAN+rVV10", "program": "our DFT code", "energy_above_hull_meV_per_atom": 15, "magnetic_order": "none"}, "notes_on_the_results": {"notes": ["VASP then ran DD-RSH-CAM on three of the defect's structures and on the perfect cell, with the atoms held. Those are the states that were stable in r²SCAN or might become so, with any other spin that lay lowest in PBEsol but that neither of the two could hold, and the hybrid hasn't tested any other charge. The valence-band top is the perfect cell's highest level, moved by r²SCAN's step from its k-point to the true top, and the gap of 2.0 eV is DD-RSH-CAM's by our DFT code. These values leave out spin–orbit coupling, which narrows the ground state's gap by 0.24 eV. DD-RSH-CAM's share of exact exchange falls from 100% at short range to 13% at long range, which is the inverse of the crystal's electronic permittivity, and is half way between at 0.4 Å.", "As the Fermi level rises through the gap, the defect's charge goes from +1 to −1. (+1/−1) lies 1.94 eV above the valence-band top and 0.08 eV below the conduction-band bottom. It takes more than one electron at once, but there the charge 0 lies 0.07 eV higher by a hydrogen-like estimate, so near that a negative U isn't shown.", "Counting from the valence-band top, the study from r²SCAN+rVV10's energies, in HSE06's gap of 1.6 eV, has (+1/−1) at 1.48 eV. That puts (+1/−1) 0.15 eV below HSE06's conduction-band bottom.", "At a charge of +1, it has 4 Te at 3.08 Å, where Hg had 4 Te at 2.83 Å. At a charge of −1, it has 5 Te at 3.10 to 3.43 Å, where Hg had 4 Te at 2.83 Å, and lies 1.3 Å off the site, and one Hg atom has moved 1.8 Å off its site.", "The level (+1/−1) lies so near the conduction-band bottom that the charge −1 may not be stable.", "Another form of this crystal is 3 meV per atom lower, so this one may be unstable to a distortion that this supercell can't hold."]}, "run_times": {"this_property": ["Our DFT code, r²SCAN DFPT permittivity and Born charges with their ground state (8 atoms, 75 k-points, further k-points of its own for the field's response): 27 s on 16 vCPUs (AMD EPYC).", "Our DFT code, RPA@r²SCAN dielectric matrix at one q-point with its ground state (8 atoms, 4 k-points, 1,135 empty bands, 150 eV screening cutoff): 32 s on 16 vCPUs (AMD EPYC).", "Our DFT code, DD-RSH-CAM single point (8 atoms, 75 k-points): 95 s on 16 vCPUs (Intel Xeon).", "Our DFT code, r²SCAN single point, 2 runs (8 atoms): 9 s (32 k-points) and 13 s (147 k-points) on 4 vCPUs (AMD EPYC).", "Our DFT code, r²SCAN single point with band energies, 3 runs (8 atoms): from 9 s (32 k-points, bands at 3 k-points) to 14 s (75 k-points, bands at 4 k-points) on 4 vCPUs (AMD EPYC), summing to 36 s.", "Our DFT code, HSE06 single point (8 atoms, 75 k-points): 50 s on 16 vCPUs (AMD EPYC).", "Our DFT code, r²SCAN DFPT Γ-point phonons, permittivity and Born charges with their ground state (8 atoms, 75 k-points, further k-points of its own for the field's response): 32 s on 16 vCPUs (AMD EPYC).", "pydefect, finite-size charge corrections, 15 runs: 2 to 3 s each on 4 vCPUs (AMD EPYC), summing to 33 s.", "Its runs, timed or not, include those on the perfect crystal, and the semilocal search for the defect's structures."]}}